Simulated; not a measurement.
{"film": "amorphous In–Ga–Zn oxide (In:Ga:Zn = 10:1:1)", "defect": "none", "method": "Plane-wave PAW DFT in VASP 6.6.1, with the potentials In_d, Ga_d_GW, Zn, O and H, at 450 eV, in a periodic amorphous cell of about 72 metal atoms, made self-consistent at the one k-point (¼, ¼, ¼). Each run begins with a rough one in PBEsol, which in a charged cell gives a BRMIX warning, as it starts from neutral atoms. Every run is a single point at a structure that r²SCAN relaxed in our DFT code, in a cell that a learned potential had quenched. The O K edge is the absorption of X-rays by one O's 1s electron, in the dipole approximation, as the mean of three polarisations. The cell is made self-consistent, without spin, with a whole 1s electron or half of one taken from that O and from the cell, in the meta-GGA r²SCAN or LAK. With that density held, the empty levels are found at four special k-points. A line's energy is its level, plus the cost in total energy of the whole hole in the same functional, plus one constant for each method, which puts crystalline ZnO's highest peak at 537.6 eV, the median of seven published spectra, which span 1.1 eV. Lines are Gaussians, 1 eV wide at half height, and there are no vibrations or excitations of a second electron. Everything is for 528 to 548 eV. The edge is where the cross-section first reaches 0.25 Mb, the mean energy is weighted by it, and a peak is a maximum that stands out by 3% of the highest. An initial-state shift is the depth of r²SCAN's 1s level with no hole, less the mean in the perfect cell. The O were drawn at random. In, Ga and Zn count as bonded to O within 2.65, 2.35 and 2.5 Å, and to H within 2.45, 2.2 and 2.25, and H to O within 1.3.", "film's_making": "The film is modelled by 7 cubic, periodic and stoichiometric cells of 177 atoms, with no surface and no hydrogen of their own. A learned potential cooled each from a melt, at 30 K/ps from 1,900 to 700 K, at no pressure. Most compositions were cooled more slowly, but those like this one then tend to crystallise. 1 more of this film's cells was dropped for beginning to crystallise. r²SCAN relaxed the cells to zero pressure, though a cube keeps a shear stress of about 1 GPa, and aged them: it put a vacancy (neutral, and +2) or a proton at each O, or a hydride beside each metal atom, relaxed, undid that and relaxed again, and kept any form that was over 0.04 eV lower with no O–O or metal–metal bond. A wider search can still find lower ones. A sputtered or ALD film isn't made so, and its structure may differ.", "known_errors": "At three sites in r²SCAN with a whole hole, a 3×3×3 mesh in place of the four k-points changed the cross-section by 1% on average, and moved the edge and peaks by at most 0.1 eV, though a faint peak can come or go. No larger cell was tried, and no second code has repeated a spectrum.", "lab_check": "Six measured peaks of crystalline β-Ga₂O₃, In₂O₃ and Mg(OH)₂ were compared with our nearest ones. On the scale that we had fixed beforehand, from the highest peaks of ZnO and MgO, r²SCAN's with a whole hole were 1.0 eV off on average, or 30% of the peaks' spacing, which misses our bar of 15%. That matched different peaks of MgO, so after seeing the spectra we set the scale here on ZnO alone. On it the miss is 0.5 eV (15%) with a whole hole in either functional, which is no fresh test. Half a hole does as well on the oxides, but gives no separate first peak in the hydroxide. The heights weren't checked, and we found no measured spectrum of a film like these or of a defect.", "series": "O K edges: perfect cells of amorphous In–Ga–Zn oxide (In:Ga:Zn = 10:1:1)", "cell": {"name": "cell 7", "atoms": "In60 Ga6 Zn6 O105", "side_Å": 13.43, "film's_density_g/cm³": 6.57}, "atoms": [{"O": "atom 99", "neighbours_(and_how_many_O_each_metal_has)": "In at 2.12 Å (6 O), In at 2.15 Å (5 O), In at 2.20 Å (6 O), In at 2.27 Å (5 O)", "initial-state_shift_in_r²SCAN_eV": -0.05, "cross-section_in_Mb_at_every_0.5_eV_from_528_eV": {"r²SCAN, whole hole": "0.00 0.00 0.00 0.00 0.00 0.02 0.06 0.15 0.30 0.54 0.88 1.15 1.15 0.91 0.75 0.75 0.75 0.68 0.63 0.68 0.70 0.71 0.72 0.66 0.61 0.54 0.47 0.44 0.40 0.35 0.29 0.25 0.23 0.23 0.21 0.21 0.24 0.27 0.32 0.35 0.35"}, "peaks_in_eV_(and_Mb)": {"r²SCAN, whole hole": "533.7 (1.19), 538.8 (0.73)", "r²SCAN, half a hole": "533.9 (1.21), 538.7 (0.93)", "LAK, whole hole": "533.8 (1.14), 538.9 (0.69)"}, "edge_eV": {"r²SCAN, whole hole": 531.86, "r²SCAN, half a hole": 531.77, "LAK, whole hole": 531.87}, "mean_energy_eV": {"r²SCAN, whole hole": 538.02, "r²SCAN, half a hole": 538.24, "LAK, whole hole": 538.04}}, {"O": "atom 156", "neighbours_(and_how_many_O_each_metal_has)": "Zn at 2.12 Å (4 O), In at 2.15 Å (5 O), In at 2.15 Å (6 O), In at 2.18 Å (5 O)", "initial-state_shift_in_r²SCAN_eV": 0.43, "cross-section_in_Mb_at_every_0.5_eV_from_528_eV": {"r²SCAN, whole hole": "0.00 0.00 0.00 0.00 0.00 0.01 0.06 0.19 0.43 0.77 1.05 1.08 0.96 0.82 0.63 0.51 0.49 0.57 0.69 0.82 0.89 0.84 0.74 0.64 0.53 0.49 0.48 0.42 0.34 0.30 0.27 0.24 0.23 0.26 0.31 0.37 0.43 0.45 0.40 0.35 0.34"}, "peaks_in_eV_(and_Mb)": {"r²SCAN, whole hole": "533.3 (1.10), 538.0 (0.89), 546.4 (0.45)", "r²SCAN, half a hole": "533.4 (1.15), 538.1 (1.03), 546.0 (0.50)", "LAK, whole hole": "533.2 (1.05), 538.0 (0.84), 546.3 (0.45)"}, "edge_eV": {"r²SCAN, whole hole": 531.66, "r²SCAN, half a hole": 531.52, "LAK, whole hole": 531.6}, "mean_energy_eV": {"r²SCAN, whole hole": 538.28, "r²SCAN, half a hole": 538.41, "LAK, whole hole": 538.27}}, {"O": "atom 139", "neighbours_(and_how_many_O_each_metal_has)": "In at 2.01 Å (6 O), In at 2.10 Å (6 O), In at 2.11 Å (6 O)", "initial-state_shift_in_r²SCAN_eV": -0.77, "cross-section_in_Mb_at_every_0.5_eV_from_528_eV": {"r²SCAN, whole hole": "0.00 0.00 0.00 0.02 0.06 0.12 0.23 0.38 0.55 0.73 0.81 0.74 0.60 0.48 0.47 0.61 0.73 0.77 0.72 0.58 0.51 0.56 0.62 0.63 0.57 0.52 0.49 0.43 0.40 0.43 0.45 0.41 0.41 0.45 0.46 0.46 0.47 0.47 0.43 0.37 0.37"}, "peaks_in_eV_(and_Mb)": {"r²SCAN, whole hole": "533.0 (0.81), 536.4 (0.77), 539.3 (0.64), 542.9 (0.46), 546.2 (0.48)", "r²SCAN, half a hole": "532.8 (0.89), 536.4 (0.87), 539.2 (0.78), 542.5 (0.54), 545.8 (0.56)", "LAK, whole hole": "533.0 (0.80), 536.4 (0.77), 539.3 (0.60), 542.8 (0.46), 546.1 (0.47)"}, "edge_eV": {"r²SCAN, whole hole": 531.08, "r²SCAN, half a hole": 530.93, "LAK, whole hole": 531.08}, "mean_energy_eV": {"r²SCAN, whole hole": 538.73, "r²SCAN, half a hole": 538.77, "LAK, whole hole": 538.72}}, {"O": "atom 125", "neighbours_(and_how_many_O_each_metal_has)": "In at 2.02 Å (5 O), In at 2.08 Å (5 O), In at 2.12 Å (6 O)", "initial-state_shift_in_r²SCAN_eV": -0.66, "cross-section_in_Mb_at_every_0.5_eV_from_528_eV": {"r²SCAN, whole hole": "0.00 0.00 0.00 0.01 0.03 0.07 0.17 0.32 0.50 0.65 0.74 0.78 0.76 0.56 0.42 0.60 0.86 0.93 0.83 0.74 0.68 0.70 0.70 0.64 0.59 0.55 0.48 0.39 0.35 0.36 0.35 0.33 0.30 0.26 0.25 0.28 0.30 0.31 0.31 0.31 0.31"}, "peaks_in_eV_(and_Mb)": {"r²SCAN, whole hole": "533.7 (0.79), 536.4 (0.93), 538.8 (0.71)", "r²SCAN, half a hole": "533.7 (0.90), 536.6 (1.02), 538.4 (0.91)", "LAK, whole hole": "533.6 (0.78), 536.4 (0.89)"}, "edge_eV": {"r²SCAN, whole hole": 531.29, "r²SCAN, half a hole": 531.23, "LAK, whole hole": 531.25}, "mean_energy_eV": {"r²SCAN, whole hole": 538.22, "r²SCAN, half a hole": 538.41, "LAK, whole hole": 538.2}}, {"O": "atom 154", "neighbours_(and_how_many_O_each_metal_has)": "Ga at 1.86 Å (4 O), In at 2.03 Å (5 O), In at 2.10 Å (6 O)", "initial-state_shift_in_r²SCAN_eV": -0.03, "cross-section_in_Mb_at_every_0.5_eV_from_528_eV": {"r²SCAN, whole hole": "0.00 0.00 0.00 0.00 0.01 0.03 0.09 0.21 0.35 0.50 0.68 0.78 0.76 0.70 0.59 0.54 0.57 0.64 0.67 0.76 0.93 1.11 1.07 0.90 0.74 0.61 0.53 0.44 0.36 0.34 0.33 0.29 0.23 0.22 0.25 0.27 0.30 0.31 0.33 0.34 0.37"}, "peaks_in_eV_(and_Mb)": {"r²SCAN, whole hole": "533.6 (0.78), 538.6 (1.12)", "r²SCAN, half a hole": "534.2 (0.79), 539.1 (1.38)", "LAK, whole hole": "533.5 (0.77), 538.7 (1.07)"}, "edge_eV": {"r²SCAN, whole hole": 531.64, "r²SCAN, half a hole": 531.56, "LAK, whole hole": 531.6}, "mean_energy_eV": {"r²SCAN, whole hole": 538.52, "r²SCAN, half a hole": 538.83, "LAK, whole hole": 538.49}}, {"O": "atom 136", "neighbours_(and_how_many_O_each_metal_has)": "In at 2.00 Å (5 O), In at 2.09 Å (5 O), In at 2.12 Å (6 O)", "initial-state_shift_in_r²SCAN_eV": -0.23, "cross-section_in_Mb_at_every_0.5_eV_from_528_eV": {"r²SCAN, whole hole": "0.00 0.00 0.00 0.01 0.03 0.07 0.16 0.33 0.59 0.89 1.03 0.91 0.74 0.63 0.53 0.51 0.57 0.61 0.60 0.59 0.56 0.51 0.48 0.49 0.50 0.48 0.46 0.48 0.52 0.52 0.45 0.43 0.47 0.49 0.44 0.38 0.35 0.37 0.40 0.39 0.38"}, "peaks_in_eV_(and_Mb)": {"r²SCAN, whole hole": "533.0 (1.03), 536.6 (0.61), 542.2 (0.53), 544.3 (0.49)", "r²SCAN, half a hole": "533.1 (1.14), 536.9 (0.76), 542.0 (0.63), 544.1 (0.57)", "LAK, whole hole": "533.0 (0.96), 536.4 (0.60), 542.2 (0.52), 544.3 (0.49)"}, "edge_eV": {"r²SCAN, whole hole": 531.29, "r²SCAN, half a hole": 531.2, "LAK, whole hole": 531.25}, "mean_energy_eV": {"r²SCAN, whole hole": 538.56, "r²SCAN, half a hole": 538.63, "LAK, whole hole": 538.55}}, {"O": "atom 144", "neighbours_(and_how_many_O_each_metal_has)": "Ga at 1.90 Å (4 O), In at 2.15 Å (5 O), In at 2.17 Å (5 O)", "initial-state_shift_in_r²SCAN_eV": 0.23, "cross-section_in_Mb_at_every_0.5_eV_from_528_eV": {"r²SCAN, whole hole": "0.00 0.00 0.00 0.00 0.00 0.02 0.09 0.26 0.55 0.85 0.97 0.96 0.82 0.71 0.60 0.46 0.52 0.75 0.88 0.88 0.76 0.63 0.58 0.58 0.58 0.54 0.51 0.47 0.40 0.34 0.28 0.24 0.27 0.32 0.34 0.35 0.39 0.39 0.36 0.34 0.35"}, "peaks_in_eV_(and_Mb)": {"r²SCAN, whole hole": "533.2 (0.98), 537.2 (0.89), 546.2 (0.40)", "r²SCAN, half a hole": "533.2 (1.07), 537.3 (1.08), 545.9 (0.43)", "LAK, whole hole": "533.1 (0.95), 537.3 (0.84), 546.0 (0.38)"}, "edge_eV": {"r²SCAN, whole hole": 531.48, "r²SCAN, half a hole": 531.42, "LAK, whole hole": 531.4}, "mean_energy_eV": {"r²SCAN, whole hole": 538.28, "r²SCAN, half a hole": 538.45, "LAK, whole hole": 538.23}}, {"O": "atom 151", "neighbours_(and_how_many_O_each_metal_has)": "In at 2.11 Å (5 O), In at 2.18 Å (5 O), In at 2.19 Å (5 O), In at 2.25 Å (6 O)", "initial-state_shift_in_r²SCAN_eV": -0.07, "cross-section_in_Mb_at_every_0.5_eV_from_528_eV": {"r²SCAN, whole hole": "0.00 0.00 0.00 0.00 0.01 0.04 0.12 0.30 0.59 0.82 0.88 0.83 0.69 0.55 0.47 0.45 0.48 0.62 0.72 0.72 0.78 0.78 0.76 0.81 0.81 0.70 0.60 0.57 0.56 0.51 0.45 0.40 0.36 0.35 0.36 0.34 0.29 0.25 0.24 0.23 0.23"}, "peaks_in_eV_(and_Mb)": {"r²SCAN, whole hole": "532.9 (0.89), 538.2 (0.79), 539.7 (0.83)", "r²SCAN, half a hole": "533.1 (0.93), 539.7 (1.00)", "LAK, whole hole": "532.9 (0.83), 539.7 (0.81)"}, "edge_eV": {"r²SCAN, whole hole": 531.38, "r²SCAN, half a hole": 531.22, "LAK, whole hole": 531.31}, "mean_energy_eV": {"r²SCAN, whole hole": 538.46, "r²SCAN, half a hole": 538.67, "LAK, whole hole": 538.45}}], "mean_spectrum_of_those_atoms": {"cross-section_in_Mb_at_every_0.5_eV_from_528_eV": {"r²SCAN, whole hole": "0.00 0.00 0.00 0.00 0.02 0.05 0.12 0.27 0.48 0.72 0.88 0.90 0.81 0.67 0.56 0.55 0.62 0.70 0.72 0.72 0.73 0.73 0.71 0.67 0.62 0.55 0.50 0.46 0.42 0.39 0.36 0.32 0.31 0.32 0.33 0.33 0.35 0.35 0.35 0.34 0.34", "r²SCAN, half a hole": "0.00 0.00 0.00 0.02 0.04 0.09 0.17 0.30 0.48 0.71 0.89 0.95 0.89 0.74 0.64 0.63 0.70 0.78 0.82 0.83 0.84 0.87 0.89 0.86 0.79 0.73 0.66 0.59 0.55 0.49 0.43 0.39 0.38 0.38 0.38 0.39 0.40 0.40 0.38 0.38 0.38", "LAK, whole hole": "0.00 0.00 0.00 0.01 0.02 0.06 0.14 0.28 0.49 0.71 0.85 0.87 0.79 0.65 0.55 0.56 0.62 0.68 0.69 0.68 0.69 0.69 0.68 0.65 0.59 0.53 0.49 0.45 0.41 0.39 0.35 0.32 0.31 0.32 0.33 0.33 0.34 0.34 0.34 0.33 0.33"}, "peaks_in_eV_(and_Mb)": {"r²SCAN, whole hole": "533.3 (0.91), 538.4 (0.73)", "r²SCAN, half a hole": "533.5 (0.95), 538.9 (0.89)", "LAK, whole hole": "533.3 (0.88), 538.5 (0.69)"}, "edge_eV": {"r²SCAN, whole hole": 531.45, "r²SCAN, half a hole": 531.34, "LAK, whole hole": 531.41}, "mean_energy_eV": {"r²SCAN, whole hole": 538.39, "r²SCAN, half a hole": 538.55, "LAK, whole hole": 538.37}}, "run_times": ["r²SCAN ground state, with core levels and field gradients, in VASP (177 atoms): 959 s on 16 vCPUs (AMD EPYC).", "r²SCAN single point with a core hole, and its absorption at that density, in VASP, 8 runs (177 atoms): 1,536 to 4,059 s each on 16 vCPUs (AMD EPYC, Intel Xeon).", "r²SCAN single point with half a core hole, and its absorption at that density, in VASP, 8 runs (177 atoms): 1,521 to 4,143 s each on 16 vCPUs (AMD EPYC).", "LAK single point with a core hole, and its absorption at that density, in VASP, 8 runs (177 atoms): 1,720 to 3,916 s each on 16 vCPUs (AMD EPYC, Intel Xeon).", "LAK ground state, with core levels and field gradients, in VASP (177 atoms): 719 s on 16 vCPUs (AMD EPYC)."]}